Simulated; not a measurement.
{"formula": "C7H19Cl2CuN3", "space_group": "P-1", "property": "refractive index and optical absorption", "method": {"name": "r²SCAN+rVV10 by independent particles, moved to HSE06's gap, without excitons, local fields, phonons or spin–orbit coupling", "program": "dft", "known_error": "We have no test on magnets, and in our tests on 54 other crystals with direct gaps over 1.2 eV, it missed the refractive index measured below the gap by 3% on average."}, "notes": ["The onsets share the error of HSE06's gap. In our tests on 44 magnetic insulators of 3d metals, HSE06 missed the measured gap, mostly an edge of absorption, by 0.7 eV on average, and was usually too wide.", "The remaining notes are on the crystal's structure and ground state.", "r²SCAN binds monovalent Cu in halides too weakly against divalent Cu and the metal, by 0.3 to 0.5 eV for each Cu atom in our tests against measurement. So it makes the real CuCl, CuBr and CuI unstable, and halides with less Cu too stable.", "Without a U, the gap in r²SCAN+rVV10 of a compound with moments on an open d shell can be several times too narrow.", "r²SCAN+rVV10 can choose the wrong magnetic order, or give one to a crystal that really has none."], "caution": "Some of these results are doubtful; see the notes after them.", "values": {"refractive_index_at_long_wavelengths": 1.66, "electronic_permittivity": 2.75, "refractive_index_at_589_nm": 1.68, "refractive_index_at_589_nm_by_polarisation": {"nearly perpendicular to the bc plane": 1.64, "at 8° from c": 1.67, "at 3° from b": 1.73}, "birefringence_at_long_wavelengths": 0.066, "birefringence_at_589_nm": 0.087, "abbe_number": 32, "onset_of_direct_absorption_at_1_per_μm_eV": 3.4, "onset_above_band_gap_eV": 0.02, "onset_of_direct_absorption_at_10_per_μm_eV": 3.41, "direct_absorption_at_589_nm_per_μm": 0, "efficiency_of_an_ideal_solar_cell_0.5_μm_thick_by_direct_absorption_percent": 0.8}, "structure": {"cell": {"a": 6.567, "b": 9.222, "c": 9.341, "alpha": 96.27, "beta": 102.92, "gamma": 90.46}, "sites": [["N", "2i", 0.1744, 0.0994, 0.4271], ["N", "2i", 0.211, 0.3354, 0.2376], ["N", "2i", 0.2566, 0.0861, 0.023], ["H", "2i", 0.0082, 0.3643, 0.474], ["H", "2i", 0.0141, 0.0918, 0.4003], ["H", "2i", 0.0445, 0.5265, 0.8109], ["H", "2i", 0.0617, 0.6901, 0.9344], ["H", "2i", 0.1059, 0.6983, 0.7561], ["H", "2i", 0.1076, 0.0915, 0.9598], ["H", "2i", 0.1424, 0.3395, 0.928], ["H", "2i", 0.1755, 0.1903, 0.6438], ["H", "2i", 0.2255, 0.4431, 0.6044], ["H", "2i", 0.2258, 0.0017, 0.4612], ["H", "2i", 0.2581, 0.5291, 0.3825], ["H", "2i", 0.2963, 0.5225, 0.1526], ["H", "2i", 0.2998, -0.018, 0.0008], ["H", "2i", 0.391, 0.4124, 0.9335], ["H", "2i", 0.3954, 0.1539, 0.8569], ["H", "2i", 0.4139, 0.2097, 0.5875], ["H", "2i", 0.4494, 0.3948, 0.4214], ["H", "2i", 0.4528, 0.8111, 0.9596], ["H", "2i", 0.499, 0.399, 0.2036], ["Cu", "2i", 0.2564, 0.1062, 0.2368], ["C", "2i", 0.0136, 0.6436, 0.8191], ["C", "2i", 0.1787, 0.3624, 0.507], ["C", "2i", 0.2439, 0.2139, 0.5518], ["C", "2i", 0.2817, 0.4117, 0.3896], ["C", "2i", 0.3059, 0.341, 0.9876], ["C", "2i", 0.3349, 0.4063, 0.1475], ["C", "2i", 0.3892, 0.1892, 0.9713], ["Cl", "2i", 0.1847, 0.8464, 0.2043], ["Cl", "2i", 0.3537, 0.8694, 0.6685]], "relaxed_in": "r²SCAN+rVV10", "starting_structure": "a measured one from the Crystallography Open Database"}, "ground_state": {"method": "r²SCAN+rVV10", "program": "dft", "energy_above_hull_meV_per_atom": 120, "magnetic_order": "antiferromagnetic"}, "notes_on_the_results": {"notes": ["Every transition is moved up by 1.88 eV, which makes the least direct gap 3.40 eV, as in HSE06. The band gap in HSE06 is 3.38 eV, and without phonons nothing is absorbed between the two.", "The transition across r²SCAN+rVV10's least direct gap is weak: its Kane energy 2|p|²/m is 0.06 eV, as a mean over polarisations. That is summed over the 2 transitions within about 0.03 eV of the lowest. No transition at that point up to 3.0 eV higher has a mean Kane energy of 1 eV. But absorption is strong just above that gap, so the transition across the least direct gap doesn't describe the edge.", "Some polarisation reaches 1 per μm at 3.40 eV, and each has done so by 4.09 eV. But they don't all reach it at once until 4.83 eV.", "Up to 10 eV, the mean ε₂, smoothed by 0.1 eV, has peaks of 0.45 at 4.4 eV and 1.3 at 5.3 eV.", "The shift exceeds the gap that it corrects, so the strength of the absorption near the edge is uncertain. Where that absorption is strong, the index is uncertain too, even at long wavelengths. In a magnet one shift for all transitions is crude, and those within an ion's own shell, which colour many such crystals, are missing.", "The remaining notes are on the crystal's structure and ground state.", "Its volume ends 5% smaller than in the measured structure from which it began. The calculation leaves out thermal and zero-point expansion."]}, "run_times": {"this_property": ["HSE06 single point with band energies (128 atoms, 6 k-points, bands at 6 k-points, spin-polarised): 3.2 min on 32 vCPUs (Intel Xeon).", "r²SCAN+rVV10 single point with independent-particle optics (128 atoms, 40 k-points, 472 bands, k·p interpolation between the k-points, spin-polarised): 2.9 min on 16 vCPUs (AMD EPYC).", "r²SCAN+rVV10 single point with independent-particle optics (128 atoms, 40 k-points, 1 k-point for the optics, 160 empty bands, spin-polarised): 2.1 min on 16 vCPUs (AMD EPYC).", "Together these used 3.0 vCPU-hours."]}}